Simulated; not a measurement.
{"film": "amorphous In–Zn oxide (In:Zn = 2:1)", "defect": "one N in place of an O", "series": "N atoms in place of O in amorphous In–Zn oxide (In:Zn = 2:1), from site to site", "method": "Plane-wave PAW DFT in our DFT code, at the one k-point (¼, ¼, ¼) and at the film's own fixed lattice. r²SCAN found the structures, with the middle of a smooth cutoff at 330 eV in the searches and then at 540 eV. HSE06, DD-PBE0 and HISS are single points at those structures, at 510 eV. DD-PBE0 has 1/ε∞ = 0.246 of exact exchange, by the film's calculated ε∞, and HISS is a double range-separated hybrid. An even number of electrons was relaxed without spin, and then tested for a lower magnetic state in r²SCAN, but not in the hybrids. \"HSE06, relaxed\" is no single point, but has each structure converged again in HSE06. At each charge DFT relaxed starting structures about the site. Where a first round of those gave a form of the wanted sort, with an even number of electrons, a learned potential proposed more. The lowest form of that sort was taken, which needn't be the lowest in the cell. Where hops were searched, it then settled, step by step, into any lower minimum that it reaches with its charge kept, either over less than 0.2 eV or, if that minimum is no hop away, by a way no higher than its lowest hop. The film wasn't annealed about it. At −1 it's the ion N³⁻ at the chosen O's site, or within 2.5 Å of it. At 0 that N has one hole, and at +1 it's bonded to a neighbouring O, wherever the two then lie. A lone N with two holes, or one that is bonded to several O, wasn't searched. A single hole counts as trapped if two atoms have at least 0.45 of its spin in r²SCAN, by Hirshfeld's moments. r²SCAN tends to spread a hole, and to distort the film too little about it. It may find none where a hybrid would, and the hybrids' single points may bind one too weakly. That, or a missed form, would make the correlation energy U too low. A formation energy has the Fermi level at the same method's conduction edge, counts N from ½N₂ and O from ½O₂ at rest, and has Kumagai and Oba's correction for a charge's images. A level (q/q′) is the Fermi level at which those charges' lowest forms tie. Unless they say otherwise, levels are counted from the same method's conduction edge in the perfect cell, with its atoms at rest, so a positive one is in the band. The valence edge is that cell's highest filled level, and a level under it means that the holes would rather be in the band. Two charges' forms may lie at different places, and what is calculated from both then includes the energy of that move. The edges are from a 2×2×2 mesh through Γ. Electrons that spread over more than a quarter of the atoms are the band's, and give no value. Atoms' charges and spins, lengths and harmonic wavenumbers are r²SCAN's, the last with all but the defect's own atoms held. A free energy adds the ideal gases, those atoms' modes and an O₂'s spin states, less the chosen O's three modes for each O of the film that those atoms include or replace, and no other change in the film's vibrations or edges. To see whether the glass itself had relaxed, each of r²SCAN's forms was undone and relaxed, which can miss a gain. A form one hop away wasn't, and may include one. It's the end of a hop that was recorded, and others may end lower. In, Ga and Zn count as bonded to O, F or N within 2.65, 2.35 and 2.5 Å, and to Cl within 0.35 more. Two anions are bonded within 2.1 Å, or 2.3 with Cl. A metal's count of O leaves out an added O₂. Its bond to O is broken or made if it passes that length by 0.15 Å on both sides. Coordinates are in Å from the middle of the defect's anions, or from the O that has most of a lone hole, as are a form's distances to the chosen site and to other forms. The film's change leaves out any atom that is added or taken out, with its bonds.", "film's_making": "The film is modelled by 8 cubic, periodic and stoichiometric cells of 168 atoms, with no surface and no hydrogen of their own. A learned potential cooled each from a melt, at 30 K/ps from 1,900 to 700 K, at no pressure. Most compositions were cooled more slowly, but those like this one then tend to crystallise. r²SCAN relaxed the cells to zero pressure, though a cube keeps a shear stress of about 1 GPa, and aged them: it put a vacancy (neutral, and +2) or a proton at each O, or a hydride beside each metal atom, relaxed, undid that and relaxed again, and kept any form that was over 0.04 eV lower with no O–O or metal–metal bond. A wider search can still find lower ones. A sputtered or ALD film isn't made so, and its structure may differ.", "known_errors": "At 30 sites of ten such defects in three compositions, r²SCAN's search was repeated with up to twice the starts and other random shakes. Of their 55 forms, 51 kept their energy within 0.05 eV. The other four differed by 0.3 to 0.5 eV (20 to 35% of r²SCAN's mean gap), two each way, so a search can miss a lower form. In cells four times as large, relaxed again in r²SCAN at the lower cutoff and with no new search, 55 formation energies moved by 0.13 eV, and 39 levels by 0.12 (root mean squares; both about 9% of that gap). Those of charged added O, of two holes and of two trapped electrons moved by up to 0.5. At the same structures, 16 r²SCAN levels differed in VASP by 0.04 eV, and 47 formation energies by 0.08 (root mean squares; 3 and 6% of that gap). From each method's conduction edge, 27 two-electron levels of added O, and of N, F or Cl in an O's place, lay on average 0.60 eV higher in r²SCAN than in the RPA with G₀W₀'s edge, and 0.42 higher in HSE06 (20 and 14% of G₀W₀'s gap). DD-PBE0's and HISS's differed from the RPA's by 2 and 4% of it (root mean squares).", "lab_check": "No energy or level of this defect in an amorphous film was compared with a measurement, so those and their trends with composition are unchecked. In crystals, the enthalpies of making Zn₃N₂, GaN and InN from their metals' oxides and N₂, with O₂ given off, were compared with measured ones, at 298 K and with r²SCAN's harmonic modes. HSE06's were 8% too low (0.39 eV for each N; a root mean square), which misses our bar of 0.2 eV, DD-PBE0's 8%, r²SCAN's 6% and HISS's 3%. HSE06's changes between metals were off by 22% of the measured changes, within our bar of 50%. In crystalline ZnO, the (0/−1) level's depth under the conduction edge was compared with a measured optical threshold. HSE06's was 45% too shallow (0.95 eV), which misses our bar of 0.3 eV, r²SCAN's 72%, DD-PBE0's 30% and HISS's 27%, though a threshold can overstate a level's depth. There HSE06 puts most of the neutral form's hole on N, as is observed. The level's change between oxides is unchecked. HSE06's gap of amorphous InGaZnO₄ is 21% under measured ones, and DD-PBE0's and HISS's are 8 to 9% over.", "cell": {"atoms": "In48 Zn24 O96", "side_Å": 13.01, "film's_density_g/cm³": 6.48}, "site": "cell 6, site 77 (InZn2), an O that was chosen at random, apart from its cell's others", "that_O_in_the_perfect_film": {"its_metals_(and_how_many_O_each_has)": "Zn at 1.87 Å (4 O), In at 2.04 Å (5 O), Zn at 2.05 Å (5 O)", "Bader_charge_e": -1.27, "electron's_potential_energy_over_the_mean_at_O_eV": 0.33, "atoms_within_3.5_Å_of_it_xyz": "O 0.00 0.00 0.00; Zn 0.28 -1.59 0.94; In -1.08 1.70 0.27; Zn 1.67 0.46 -1.10; O 0.55 0.55 -2.77; O 2.11 -1.56 -1.35; O -2.90 0.53 0.43; O 2.52 1.75 0.05; O -1.94 1.75 -1.70; In -2.75 -0.29 -1.65; O -1.22 -1.97 2.38; O 2.05 -2.41 1.35"}, "cell's_gap_eV": {"r²SCAN": 0.78, "HSE06": 1.84, "DD-PBE0": 2.48, "HISS": 2.74, "HSE06, relaxed": 1.9}, "calculated_static_permittivity_in_the_correction": 14.2, "charges": [{"charge": "+1", "starting_structures": "33", "it_is": "N bonded to an O", "bonds": ["O–N at 1.561 Å"], "its_anions": [{"atom": "O", "its_metals_(and_how_many_O_each_has)": "Zn at 1.99 Å (4 O), Zn at 2.03 Å (4 O), Zn at 2.05 Å (4 O)", "Bader_charge_e": -0.91}, {"atom": "N", "its_metals_(and_how_many_O_each_has)": "Zn at 1.94 Å (3 O), Zn at 2.05 Å (4 O), In at 2.10 Å (4 O)", "Bader_charge_e": -0.88}], "from_the_chosen_site_Å": 1.49, "film's_change": {"furthest_move": "O by 1.06 Å", "move_over_0.5_Å": "1 O", "bonds_broken": "1 In–O"}, "atoms_within_3.5_Å_xyz": "O 0.66 0.39 0.13; N -0.66 -0.39 -0.13; Zn 0.57 -0.32 -1.77; Zn -0.75 -2.23 0.49; Zn 0.40 2.31 0.61; In -2.26 0.97 -0.23; Zn 2.49 -0.06 0.95; O -1.19 2.82 -0.42; O 0.93 -2.34 -1.86; O 1.69 -0.92 2.51; O 0.19 2.20 2.50; O 1.93 0.80 -2.68; O -0.62 -0.24 -3.35; O 0.95 -3.20 0.86", "its_own_atoms'_wavenumbers_cm⁻¹": [723, 664, 445, 363, 305, 255], "highest_filled_Kohn–Sham_level,_where_it's_over_the_valence_edge_and_lies_at_the_defect,_from_the_conduction_edge_eV": {"r²SCAN": -0.07, "HSE06": -0.99, "DD-PBE0": -1.65, "HISS": -1.86, "HSE06, relaxed": -0.96}, "formation_energy_eV": {"r²SCAN": 4.66, "HSE06": 4.72, "DD-PBE0": 5.02, "HISS": 5.3, "HSE06, relaxed": 4.74}, "of_which_the_images'_correction_in_r²SCAN_eV": 0.09, "to_add_for_a_free_energy_eV": {"against": "1 bar of N₂ and 0.2 bar of O₂"}}, {"charge": "0", "starting_structures": "8, of which 1 shared their charge with a band, or had no bond to hold it", "its_anions": [{"atom": "N", "its_metals_(and_how_many_O_each_has)": "Zn at 1.89 Å (3 O), Zn at 2.02 Å (4 O), In at 2.09 Å (4 O)", "Bader_charge_e": -1.09, "spin": 0.8}], "atoms_with_at_least_0.1_of_the_hole's_spin": [{"atom": "N", "its_metals_(and_how_many_O_each_has)": "Zn at 1.89 Å (3 O), Zn at 2.02 Å (4 O), In at 2.09 Å (4 O)", "Bader_charge_e": -1.09, "spin": 0.8, "is_the_defect's_own_atom": true}], "from_the_chosen_site_Å": 0.25, "film's_change": {"furthest_move": "In by 0.14 Å"}, "atoms_within_3.5_Å_xyz": "N 0.00 0.00 0.00; Zn 0.07 -1.72 0.79; Zn 1.54 0.40 -1.24; In -1.30 1.63 0.13; O 2.40 1.70 -0.06; O 0.33 0.44 -2.90; O 1.94 -1.68 -1.51; O -3.11 0.42 0.31; O -2.17 1.63 -1.84; O 1.84 -2.53 1.22; O -1.42 -2.09 2.27; O -0.22 3.49 -0.06", "formation_energy_eV": {"r²SCAN": 4.39, "HSE06": 4.47, "DD-PBE0": 4.47, "HISS": 4.54, "HSE06, relaxed": 4.46}}, {"charge": "−1", "starting_structures": "24", "it_is": "a nitride ion", "its_anions": [{"atom": "N", "its_metals_(and_how_many_O_each_has)": "Zn at 1.90 Å (3 O), Zn at 1.99 Å (3 O), In at 2.09 Å (4 O), In at 2.37 Å (5 O)", "Bader_charge_e": -1.5}], "from_the_chosen_site_Å": 0.49, "film's_change": {"furthest_move": "In by 0.44 Å", "bonds_broken": "1 Zn–O"}, "atoms_within_3.5_Å_xyz": "N 0.00 0.00 0.00; Zn 0.59 -1.43 1.11; Zn 1.78 0.52 -0.72; In -0.71 1.88 0.58; In -1.91 -0.05 -1.40; O -2.64 0.81 0.66; O 1.01 0.77 -2.58; O -1.49 2.11 -1.44; O 2.51 -1.39 -1.15; O -2.50 -1.88 -0.31; In -2.57 -0.99 1.67; O -0.89 -1.81 2.62; O -1.02 -1.46 -2.80; O 2.83 1.88 0.17; In 1.20 -1.38 -2.88; O 0.19 -3.39 0.49; In -1.02 -3.10 -1.23", "its_own_atoms'_wavenumbers_cm⁻¹": [667, 496, 381], "highest_filled_Kohn–Sham_level,_where_it's_over_the_valence_edge_and_lies_at_the_defect,_from_the_conduction_edge_eV": {"r²SCAN": -0.2, "HSE06": -1.06, "DD-PBE0": -1.71, "HISS": -1.83, "HSE06, relaxed": -1.15}, "formation_energy_eV": {"r²SCAN": 4.56, "HSE06": 4.39, "DD-PBE0": 4.12, "HISS": 4.25, "HSE06, relaxed": 4.35}, "of_which_the_images'_correction_in_r²SCAN_eV": 0.11, "to_add_for_a_free_energy_eV": {"against": "1 bar of N₂ and 0.2 bar of O₂", "100 °C": -0.04}}], "between_the_charges'_forms_in_r²SCAN_Å": {"+1 and 0": 1.3, "+1 and −1": 2.0, "0 and −1": 0.7}, "levels_from_the_conduction_edge_eV": {"(+1/−1)": {"r²SCAN": -0.05, "HSE06": -0.16, "DD-PBE0": -0.45, "HISS": -0.53, "HSE06, relaxed": -0.2}, "(+1/0)": {"r²SCAN": -0.27, "HSE06": -0.26, "DD-PBE0": -0.55, "HISS": -0.77, "HSE06, relaxed": -0.28}, "(0/−1)": {"r²SCAN": 0.17, "HSE06": -0.07, "DD-PBE0": -0.35, "HISS": -0.29, "HSE06, relaxed": -0.12}}, "those_levels_over_the_valence_edge_eV": {"(+1/−1)": {"r²SCAN": 0.73, "HSE06": 1.67, "DD-PBE0": 2.03, "HISS": 2.22, "HSE06, relaxed": 1.71}, "(+1/0)": {"r²SCAN": 0.51, "HSE06": 1.58, "DD-PBE0": 1.93, "HISS": 1.98, "HSE06, relaxed": 1.63}, "(0/−1)": {"r²SCAN": 0.95, "HSE06": 1.76, "DD-PBE0": 2.13, "HISS": 2.45, "HSE06, relaxed": 1.79}}, "correlation_energy_U,_the_second_electron's_level_less_the_first's_eV": {"r²SCAN": 0.44, "HSE06": 0.18, "DD-PBE0": 0.2, "HISS": 0.48, "HSE06, relaxed": 0.16}, "stablest_of_these_charges_at_the_conduction_edge,_before_any_hop": {"r²SCAN": "0", "HSE06": "−1", "DD-PBE0": "−1", "HISS": "−1", "HSE06, relaxed": "−1"}, "those_methods_agree_on_it": false, "formation_energy_of_this_site's_bare_vacancy,_before_any_settling_elsewhere,_by_charge_eV": {"+2": {"r²SCAN": 3.24, "HSE06": 3.37, "DD-PBE0": 3.96, "HISS": 4.45, "HSE06, relaxed": 3.39}, "0": {"r²SCAN": 2.87, "HSE06": 2.51, "DD-PBE0": 2.52, "HISS": 2.78, "HSE06, relaxed": 2.49}}, "energy_of_filling_it_from_½N₂,_with_electrons_at_the_conduction_edge_eV": {"from charge 0 to −1": {"r²SCAN": 1.69, "HSE06": 1.89, "DD-PBE0": 1.6, "HISS": 1.47, "HSE06, relaxed": 1.86}, "from charge +2 to −1": {"r²SCAN": 1.32, "HSE06": 1.03, "DD-PBE0": 0.16, "HISS": -0.2, "HSE06, relaxed": 0.96}}, "notes": ["At charge +1, in r²SCAN, the highest filled level lies over the conduction edge or within 0.3 eV of it, so in a larger cell the band may take its electrons.", "At charge −1, in r²SCAN, the highest filled level lies over the conduction edge or within 0.3 eV of it, so in a larger cell the band may take its electrons."], "note_on_the_runs": "A run of rough relaxations has up to four, with the time of all and the steps of the longest.", "run_times": ["rough r²SCAN relaxations of a search, in our DFT code, 28 runs (168 atoms): 49 to 1,393 s each on 4 vCPUs (AMD EPYC, Intel Xeon).", "relaxations with a learned potential, and not DFT, 2 runs (168 atoms): 7 s each on one shared H100.", "r²SCAN relaxation and single point, in our DFT code, 4 runs (168 atoms): 157 to 477 s each on 8 vCPUs (AMD EPYC).", "single points in HSE06, DD-PBE0, HISS, with the search for lower states, in our DFT code, 3 runs (168 atoms): 41 to 91 s each on one H100.", "HSE06 relaxation and single point, in our DFT code, 3 runs (168 atoms): 23 to 54 s each on one H100.", "r²SCAN force constants by finite differences, in our DFT code, 3 runs (168 atoms): 188 to 757 s each on 8 vCPUs (AMD EPYC, AMD EPYC 9755).", "the molecule N₂ in each method, with its modes, in our DFT code (2 atoms): 221 s on 8 vCPUs (AMD EPYC 9755).", "the molecule O₂ in each method, in our DFT code (2 atoms): 246 s on 8 vCPUs (AMD EPYC).", "single points in HSE06, DD-PBE0, HISS, with the search for lower states, in our DFT code (168 atoms): 42 s on one H200.", "HSE06 relaxation and single point, in our DFT code (168 atoms): 20 s on one H200.", "single points in r²SCAN, HSE06, DD-PBE0, HISS, with the search for lower states, in our DFT code (168 atoms): 130 s on one H200.", "single points in HSE06, with the search for lower states, in our DFT code (168 atoms): 42 s on one H100."]}